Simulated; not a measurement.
{"formula": "BaNiGe", "space_group": "Pnma", "property": "surface energy and work function", "of": {"face": "(1 0 1)", "termination": "Ba, with BaGe at 1.24 Å beneath it as cut"}, "method": {"name": "r²SCAN on a slab", "program": "dft", "known_error": "In our r²SCAN tests, work functions were 0.2 eV too low on average and up to 0.7 (37 faces of 16 crystals), and five elements' mean surface energies within 21% of measurement; compounds' are untested."}, "notes": ["The slab has no spin, so any moment that Ni would take up at the face is left out.", "The surface stress is rough: in our test on one face of a metal, it went from 0.8 to 1.9 N/m with the mesh and the thickness.", "The cut breaks 17.8 Ba–Ge (3.56 to 3.73 Å), 14.2 Ba–Ni (3.14 to 3.54 Å) and 3.6 Ba–Ba (3.88 Å) bonds per nm², for the two new faces together.", "The slab is bare and stoichiometric. A learned potential (PET-OMat) chose its cut and starting positions, from which r²SCAN relaxed it. A reconstruction may have been missed, and no other thickness was tried."], "structure": {"cell": {"a": 6.014, "b": 4.175, "c": 12.05}, "sites": [["Ba", "4c", 0.1184, 0.25, 0.1484], ["Ni", "4c", 0.0944, 0.25, 0.4594], ["Ge", "4c", 0.3716, 0.25, 0.8811]], "relaxed_in": "r²SCAN", "starting_structure": "a measured one from the Crystallography Open Database", "slab": {"atoms": 24, "thickness_A": 10.8, "surface_cell": {"a": 4.17, "b": 13.47, "gamma": 90.0}}}, "values": {"surface_energy_J_per_m2": 0.66, "work_function_eV": 1.88, "tensile_surface_stress_averaged_over_directions_N_per_m": 0.6, "outer_atoms_move_out_from_slab_middle_A": {"Ba": -0.31}}, "ground_state": {"method": "r²SCAN", "program": "dft", "energy_above_hull_meV_per_atom": 0, "magnetic_order": "none"}, "run_times": {"this_property": ["The learned potential PET-OMat, first guess at the structure, which DFT may not use (12 atoms): 13 s on 4 vCPUs (AMD EPYC).", "The learned potential PET-OMat, screening and relaxations of candidate slabs, 3 runs (at most 112 atoms): from 38 s (1 face) to 2.8 min (13 faces) on 16 vCPUs, summing to 4.5 min.", "r²SCAN relaxation in a fixed cell, 3 runs (cell with vacuum, 5 steps): from 35 s (12 atoms, 54 k-points) to 59 s (24 atoms, 27 k-points) on 16 vCPUs (AMD EPYC), summing to 2.4 min.", "r²SCAN single point (12 atoms, 117 k-points, cell with vacuum): 95 s on 4 vCPUs (AMD EPYC).", "r²SCAN single point, 5 runs: from 24 s (12 atoms, 715 k-points) to 56 s (24 atoms, 65 k-points, cell with vacuum) on 16 vCPUs (AMD EPYC), summing to 3.1 min.", "Together these used 2.8 vCPU-hours.", "These runs were for 3 cuts of its faces together."]}}